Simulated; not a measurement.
{"property": "formation energy and charge levels of a defect in a 2D semiconductor or insulator", "host": "monolayer WS₂ (2H)", "formula": "WS2", "defect": "vanadium (V) on a site of S", "symbol": "V_S", "series": ["Atoms on a site of S, in monolayer WS₂, with what is put in changing", "Monolayers with V on the site of an anion, with the host changing"], "method": "Plane-wave PAW DFT in our DFT code, on a free-standing monolayer that repeats only in its plane, with no symmetry and no vibrations. r²SCAN+rVV10 made 93 rough relaxations in a cell of 48 sites at one k-point, from different sites, remade bonds, random moves and net spins, and from the lowest neutral shapes among 120 relaxations in the learned potential PET-MAD and in another. r²SCAN+rVV10 relaxed the lowest few at each charge in the main cell of 108 sites at Γ, and HSE06, which has no dispersion here, relaxed the lowest few of those, and each charge's shape at the next. r²SCAN+rVV10 also tried HSE06's lowest. rev-vdW-DF2 relaxed only r²SCAN+rVV10's lowest, or failing that HSE06's. Each of these three functionals has its own lattice, which is held. Forces were brought under 0.025 eV/Å. The charges from −2 to +2 were tried. The screened hybrid is a single point on HSE06's structure. It is r²SCAN with a share of exact exchange that follows the sheet's calculated screening, from 7% at short range to 100% at long range. Spin–orbit coupling is only in the values that name it, which are single points with any moment along the normal. Each listed charge's lowest state in the main cell was tested by our DFT code's search for lower electronic states. A charged cell is corrected to a lone defect by our own form of the dielectric-slab correction (after Komsa and others, Phys. Rev. X 4, 031044), with r²SCAN+rVV10's static polarisabilities and the far atoms' potentials.", "lab_check_and_known_error": "This kind missed its lab check for levels, sites and ionisation energies, and passed it for the type of doping. The levels were measured by tunnelling in Mo and W dichalcogenides on substrates, while these sheets are free, and are themselves uncertain by 0.1 to 0.35 eV. With spin–orbit shifts added, HSE06's one-electron levels missed 21 measured depths by 0.30 eV on average (14% of the gap, against a mark of 10%), mostly by being shallower, and ordered 87% of clearly different pairs rightly. Its charge transition levels missed 12 by 0.29 eV (15%), the screened hybrid's by 0.27 (14%), and both ordered only 55% rightly. HSE06 had the measured type of doping in 24 of 26 cases, and the site, shape or spin in 10 of 14, some of them measured on thicker crystals, and two hosts' ionisation energies missed by 3% on average. Before doubtful measurements were set aside those were 25 of 29, 10 of 15 and, for three hosts, 6%. No formation energy was checked against a measurement. In r²SCAN+rVV10, and mostly in Mo and W dichalcogenides, a cell about twice as large moved formation energies and levels by 0.02 eV on average (under 1% of the mean energy or gap), though a shallow carrier's can move by 0.2. In that functional VASP repeated 49 formation energies to 0.02 eV on average (0.7% of their mean size), and 99 levels to under 0.01 eV (0.3% of the gap). In 59 cases from across this kind, a search with three times the starts found an HSE06 state that was over 0.1 eV lower (4% of a typical gap) at 10 of 195 charges, by up to 0.85 eV, though at none in a Mo or W dichalcogenide.", "definitions": "A defect counts as named while its guests stay near their sites and no other atom leaves its own by most of a bond. Other defects of the same atoms, such as swaps, weren't searched in full. Charge transition levels are thermodynamic, between the lowest shapes and spins found at each charge, and include the weakly screened energy of charging a sheet in vacuum. Of the band gaps, only the screened hybrid's and G₀W₀'s have that energy too, so a level just beyond another method's edge (a negative depth) can be inside a free sheet's gap. The screened hybrid's depths can be a few tenths of an eV too large, as its gap is mostly wider than G₀W₀'s and lacks spin–orbit coupling. A substrate or a dielectric would narrow the gap, and make donors and acceptors shallower. A carrier spreads over the cell if its mean weight on the outer half of the atoms is over 60% of that on all. A charge that is only such a carrier isn't counted, and a method that doesn't hold a charge has no value for its levels. A defect that is positive at mid-gap acts as a donor, and one that is negative as an acceptor, while a neutral one may still be a deep trap. There two charges are given where a level lies within 0.1 eV, and a neutral defect's spread carrier counts as given up. The screening length is 2π times the in-plane polarisability. One-electron levels are Kohn–Sham eigenvalues above that method's valence band, aligned by the far atoms with no charge correction. They're among the ten bands on either side of the last filled one, less those that spread over the cell. Without spin or spin–orbit coupling each holds two electrons. HSE06's solid reservoirs have r²SCAN+rVV10's cells, which are scaled to its own minimum unless they hold layers, chains or molecules. In a limit that is rich in one of the host's elements, the monolayer sets the other's, and no further compound is considered. A method in which the monolayer is unstable against its elements has no such limits. Heights count from the bent sheet, and nearest atoms are in Å from the defect's middle, with z along the normal. Moments are Hirshfeld's. A small v is a vacancy.", "notes": ["HSE06 suits metals poorly, so its formation energies that rest on metallic vanadium are less sure, though the levels don't rest on that. In HSE06, r²SCAN+rVV10 and rev-vdW-DF2 that metal has a cohesion of about 3.5, 4.9 and 5.6 eV an atom.", "V_S(0) has opposed moments in HSE06, which favours them, so it may be a broken-symmetry stand-in for the true spin state. Its largest moment is 2.0 μB there, and 1.6 in r²SCAN+rVV10.", "In r²SCAN+rVV10 the level to the charge +2 lies well inside the valence band, and isn't listed.", "At the charge -2, HSE06 didn't hold a further electron at the defect."], "host_values": {"lattice_constants_Å": {"HSE06": [3.159], "r²SCAN+rVV10": [3.17], "rev-vdW-DF2": [3.173]}, "bonds_in_HSE06_Å": {"W–S": [2.4]}, "band_gap_eV": {"HSE06": 2.36, "screened hybrid": 2.93, "r²SCAN+rVV10": 1.97, "rev-vdW-DF2": 1.86, "r²SCAN+rVV10 with spin–orbit coupling": 1.71, "G₀W₀ from r²SCAN, on HSE06's structure": 2.7}, "valence_band_from_the_vacuum_eV": {"HSE06": -6.11, "screened hybrid": -6.43, "r²SCAN+rVV10": -5.95, "rev-vdW-DF2": -5.93, "r²SCAN+rVV10 with spin–orbit coupling": -5.72}, "static_screening_length_in_r²SCAN+rVV10_Å": 37.7, "formation_energy_eV_per_formula_unit": {"HSE06": -2.74, "r²SCAN+rVV10": -2.55, "rev-vdW-DF2": -2.49}}, "formation_energy_when_neutral_eV": {"from non-magnetic bcc V and α-S": {"HSE06": 3.46, "r²SCAN+rVV10": 4.17, "rev-vdW-DF2": 4.42}, "on the two limits": "They are lower bounds, since a guest's own compounds with the host's elements may form first, which can raise them by several eV.", "W-rich, with V from non-magnetic bcc V": {"HSE06": 2.09, "r²SCAN+rVV10": 2.89, "rev-vdW-DF2": 3.17}, "S-rich, with V from non-magnetic bcc V": {"HSE06": 3.46, "r²SCAN+rVV10": 4.17, "rev-vdW-DF2": 4.42}}, "charge_with_the_Fermi_level_at_mid_gap": {"HSE06": "0", "screened hybrid": "0", "r²SCAN+rVV10": "0", "rev-vdW-DF2": "0"}, "charges_stable_within_the_gap": {"HSE06": [1, 0, -1], "screened hybrid": [1, 0, -1]}, "charge_transition_levels": [{"transition": "(+1/0)", "from_the_vacuum_eV": {"HSE06": -5.55, "screened hybrid": -5.61, "r²SCAN+rVV10": -5.64, "rev-vdW-DF2": -5.78, "r²SCAN+rVV10 with spin–orbit coupling": -5.62}, "above_the_valence_band_eV": {"HSE06": 0.57, "screened hybrid": 0.82, "r²SCAN+rVV10": 0.31, "rev-vdW-DF2": 0.15, "r²SCAN+rVV10 with spin–orbit coupling": 0.11}, "below_the_conduction_band_eV": {"HSE06": 1.8, "screened hybrid": 2.11, "r²SCAN+rVV10": 1.66, "rev-vdW-DF2": 1.72, "r²SCAN+rVV10 with spin–orbit coupling": 1.61}}, {"transition": "(0/-1)", "from_the_vacuum_eV": {"HSE06": -4.26, "screened hybrid": -4.22, "r²SCAN+rVV10": -4.2, "rev-vdW-DF2": -4.21, "r²SCAN+rVV10 with spin–orbit coupling": -4.19}, "above_the_valence_band_eV": {"HSE06": 1.85, "screened hybrid": 2.21, "r²SCAN+rVV10": 1.76, "rev-vdW-DF2": 1.72, "r²SCAN+rVV10 with spin–orbit coupling": 1.54}, "below_the_conduction_band_eV": {"HSE06": 0.51, "screened hybrid": 0.71, "r²SCAN+rVV10": 0.22, "rev-vdW-DF2": 0.15, "r²SCAN+rVV10 with spin–orbit coupling": 0.18}}], "agreement_of_the_methods": "HSE06, r²SCAN+rVV10 and rev-vdW-DF2 agree on the sign of the formation energy from the elements, and span 0.96 eV, or 22% of the largest. HSE06, screened hybrid, r²SCAN+rVV10 and rev-vdW-DF2 agree on its charge at mid-gap. From the vacuum, the 4 functionals' (+1/0) levels span 0.23 eV, or 10% of HSE06's gap. From the vacuum, the 4 functionals' (0/-1) levels span 0.06 eV, or 3% of HSE06's gap.", "states": [{"charge": 1, "method": "HSE06", "net_spin_μB": 2, "structure": "One V lies 0.47 Å outwards and 0.66 Å sideways from a site of S, with 2 S at 2.54 Å and 4 W at 2.67 (×2), 3.13 and 3.59 Å.", "largest_moments_μB": ["V 2.30", "W -0.27", "W -0.26", "W 0.10", "W 0.07"], "Bader_charges_e": ["V +1.04"], "one_electron_levels_in_the_gap_eV": {"HSE06": ["1.88 (×2): up, empty, 52% on V, 28% on W, 20% on S", "1.96 (×2): up, empty, 52% on W, 26% on S, 22% on V", "0.07: down, filled, 59% on W, 27% on S, 14% on V", "1.31: down, empty, 56% on W, 27% on S, 17% on V"], "r²SCAN+rVV10 with spin–orbit coupling": ["0.62: empty", "0.93: empty", "0.98: empty", "1.31: empty", "1.44 (×2): empty"]}, "charge_correction_eV": 0.87, "nearest_atoms": ["V 0.00 0.00 1.95", "W -0.02 -2.38 -0.09", "W -1.60 0.22 -0.18", "W 1.57 0.22 -0.18", "S 1.51 1.98 1.51", "S -1.53 1.98 1.51", "S 1.53 -3.29 1.50", "S -1.56 -3.29 1.50", "S 3.07 -0.67 1.47", "S -3.11 -0.67 1.47", "S -0.02 -0.65 -1.73", "W -0.02 2.97 -0.07"], "next_states_found": [{"higher_by_eV": {"HSE06": 0.1}, "net_spin_μB": 4, "structure": "One V lies 0.66 Å outwards and 0.59 Å sideways from a site of S, with 2 S at 2.63 Å and 4 W at 2.79 (×2), 3.22 and 3.76 Å."}, {"higher_by_eV": {"HSE06": 0.47}, "net_spin_μB": 0, "structure": "One V lies 0.20 Å outwards and 0.67 Å sideways from a site of S, with 4 W at 2.48 (×2), 2.93 and 3.44 Å and 2 S at 2.50 Å."}]}, {"charge": 0, "method": "HSE06", "net_spin_μB": 1, "structure": "One V lies 0.34 Å outwards and 0.39 Å sideways from a site of S, with 4 W at 2.60 (×2), 2.86 and 3.76 Å and 2 S at 2.72 Å.", "largest_moments_μB": ["V 1.96", "W -0.31", "W -0.30", "W -0.30"], "Bader_charges_e": ["V +0.96"], "one_electron_levels_in_the_gap_eV": {"HSE06": ["2.30 (×2): up, empty, 54% on W, 28% on S, 18% on V", "2.33: up, empty, 45% on W, 35% on V, 20% on S", "0.22: down, filled, 55% on W, 26% on S, 19% on V", "0.52: down, filled, 54% on W, 26% on S, 20% on V"], "r²SCAN+rVV10 with spin–orbit coupling": ["0.06: filled", "0.32: filled", "1.42: empty", "1.46: empty", "1.67 (×2): empty"]}, "nearest_atoms": ["V 0.00 0.00 1.80", "W 1.85 1.07 -0.11", "W -1.24 1.10 -0.21", "W 0.33 -1.61 -0.22", "S -1.20 -2.42 1.48", "S -2.70 0.18 1.48", "S 3.39 0.18 1.50", "S 1.85 2.86 1.50", "S 1.87 -2.46 1.45", "S -1.20 2.85 1.45", "S 0.34 0.20 -1.76"], "next_states_found": [{"higher_by_eV": {"HSE06": 0.11}, "net_spin_μB": 3, "structure": "One V lies 0.49 Å outwards and 0.44 Å sideways from a site of S, with 3 S at 2.66, 2.78 and 3.09 Å and 3 W at 2.67, 2.75 and 2.97 Å."}, {"higher_by_eV": {"HSE06": 0.37}, "net_spin_μB": 5, "structure": "One V lies 0.60 Å outwards from a site of S, with 3 W at 2.85 Å."}]}, {"charge": -1, "method": "HSE06", "net_spin_μB": 2, "structure": "One V lies 0.37 Å outwards and 0.08 Å sideways from a site of S, with 3 W at 2.65 and 2.72 (×2) Å and 3 S at 2.99, 3.04 and 3.08 Å.", "largest_moments_μB": ["V 2.65", "W -0.30", "W -0.25", "W -0.19", "W 0.06"], "Bader_charges_e": ["V +0.89"], "one_electron_levels_in_the_gap_eV": {"HSE06": ["0.12: up, filled, 43% on V, 35% on W, 21% on S", "0.21: up, filled, 60% on W, 25% on S, 15% on V", "0.55 (×2): up, filled, 49% on V, 32% on W, 18% on S", "0.86: down, filled, 58% on W, 26% on S, 17% on V", "0.96: down, filled, 59% on W, 26% on S, 15% on V"], "r²SCAN+rVV10 with spin–orbit coupling": ["0.11: filled", "0.34: filled", "0.61: filled", "0.69: filled", "0.72: filled", "0.93: filled"]}, "charge_correction_eV": 0.72, "nearest_atoms": ["V 0.00 0.00 1.84", "W 1.60 0.96 -0.15", "W 0.03 -1.73 -0.17", "W -1.57 0.98 -0.16", "S -1.51 -2.55 1.48", "S 1.57 -2.58 1.47", "S 1.54 2.72 1.49", "S -1.53 2.73 1.47", "S -3.06 0.08 1.48", "S 3.10 0.06 1.48", "S 0.02 0.08 -1.71"], "next_states_found": [{"higher_by_eV": {"HSE06": 0.4}, "net_spin_μB": 4, "structure": "One V lies 0.50 Å outwards and 0.19 Å sideways from a site of S, with 3 W at 2.74 and 2.82 (×2) Å and 3 S at 2.96 (×2) and 3.09 Å."}]}], "lowest_neutral_shapes_of_the_search": [{"method": "r²SCAN+rVV10, roughly, in the small cell", "above_the_lowest_eV": 0.0, "net_spin_μB": 1, "structure": "One V lies 0.30 Å outwards and 0.43 Å sideways from a site of S, with 4 W at 2.56 (×2), 2.84 and 3.72 Å and 2 S at 2.69 Å."}, {"method": "r²SCAN+rVV10, roughly, in the small cell", "above_the_lowest_eV": 0.27, "net_spin_μB": 3, "structure": "One V lies 0.44 Å outwards and 0.42 Å sideways from a site of S, with 3 W at 2.58, 2.82 and 2.88 Å and 2 S at 2.75 Å."}, {"method": "r²SCAN+rVV10, roughly, in the small cell", "above_the_lowest_eV": 0.59, "net_spin_μB": 5, "structure": "One V lies 0.60 Å outwards from a site of S, with 3 W at 2.85 Å."}], "run_times": ["r²SCAN+rVV10 single point in our DFT code (48 atoms): 13 s on 4 vCPUs (AMD EPYC).", "r²SCAN+rVV10 rough relaxations of the search, up to eight in turn, in our DFT code, 23 runs (48 atoms): 141 to 4,834 s each on 4 vCPUs (AMD EPYC, Intel Xeon).", "relaxations with a learned potential, and not DFT (48 atoms): 11 s on one shared H100.", "relaxations with the learned potential PET-MAD, and not DFT (48 atoms): 196 s on 16 vCPUs (AMD EPYC).", "r²SCAN+rVV10 single point in our DFT code, 5 runs (108 atoms): 21 to 112 s each on 16 vCPUs (AMD EPYC, AMD EPYC 9755).", "r²SCAN+rVV10 relaxation in our DFT code, 14 runs (108 atoms): 42 to 537 s each on 16 vCPUs (AMD EPYC, Intel Xeon).", "HSE06 single point in our DFT code (108 atoms): 15 s on one H200.", "HSE06 relaxation in our DFT code, 13 runs (108 atoms): 19 to 67 s each on one H100.", "HSE06 search for a lower electronic state in our DFT code, 3 runs (108 atoms): 40 to 59 s each on one H100.", "r²SCAN+rVV10 search for a lower electronic state in our DFT code, 4 runs (108 atoms): 325 to 1,254 s each on 16 vCPUs (Intel Xeon).", "screened hybrid single point in our DFT code (108 atoms): 20 s on one H200.", "screened hybrid single point with a search for a lower electronic state in our DFT code, 3 runs (108 atoms): 107 to 129 s each on one H100.", "rev-vdW-DF2 single point in our DFT code (108 atoms): 19 s on 16 vCPUs (AMD EPYC).", "rev-vdW-DF2 relaxation with a search for a lower electronic state in our DFT code, 3 runs (108 atoms): 117 to 277 s each on 16 vCPUs (AMD EPYC).", "r²SCAN+rVV10 spin–orbit single point in our DFT code (108 atoms): 9 s on one H200.", "r²SCAN+rVV10 spin–orbit single point with a search for a lower electronic state in our DFT code, 3 runs (108 atoms): 36 to 53 s each on one H100."]}